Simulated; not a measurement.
{"formula": "Tb3MnB7", "space_group": "Cmcm", "property": "Bader charges", "method": {"name": "r²SCAN, with Bader's analysis of the density", "program": "our DFT code", "known_error": "In our tests on ten compounds of lanthanides with 4f in the core, our DFT code's charge on the lanthanide was 0.03 to 0.08 e higher than VASP's, and no other element's differed by more."}, "notes": ["Sites are numbered by element in the order of the structure's list, and are given only where an element's atoms differ by 0.05 e or more.", "A Bader charge is not an oxidation state: in a salt it's usually smaller, and in an alloy it also counts how the atoms share the space.", "Our own script averages the atoms' charges, and gives any maximum of the density on a bond between two like atoms of a non-metal or metalloid to those atoms.", "Electrons between the atoms, as in an electride, count as an atom's unless the density has a maximum there.", "The remaining notes are on the crystal's structure and ground state.", "Tb is calculated as trivalent, with its 4f electrons held in the core, so their moment and levels are left out. Its PAW file is pslibrary's, regenerated with an added f projector that was set by agreement with VASP.", "r²SCAN can give a metal moments that are too large, or that the real one lacks, and can choose the wrong order."], "caution": "The crystal's structure or ground state is in some doubt; see the notes after the results.", "structure": {"cell": {"a": 3.429, "b": 15.842, "c": 9.376}, "sites": [["Tb", "4c", 0, 0.2436, 0.25], ["Tb", "8f", 0, 0.1053, 0.5605], ["Mn", "4c", 0, 0.0547, 0.25], ["B", "4c", 0, 0.4608, 0.25], ["B", "8f", 0, 0.2725, 0.5333], ["B", "8f", 0, 0.3691, 0.6522], ["B", "8f", 0, 0.478, 0.5982]], "relaxed_in": "r²SCAN", "starting_structure": "a calculated one from the Materials Project"}, "values": {"mean_charges_e": {"Tb": 1.5, "Mn": 0.65, "B": -0.73}, "charges_of_unlike_sites_e": {"B1": -0.98, "B2": -0.82, "B3": -0.62, "B4": -0.65}, "mean_basin_volumes_Å3": {"Tb": 15.1, "Mn": 10.1, "B": 10.3}}, "ground_state": {"method": "r²SCAN", "program": "our DFT code", "energy_above_hull_meV_per_atom": 0, "magnetic_order_without_4f_moments": "antiferromagnetic", "kind_of_order_is_decided_in_this_method": false}, "notes_on_the_results": {"notes": ["The remaining notes are on the crystal's structure and ground state.", "The magnetic order is undecided, since the lowest states are too close to rank with confidence."]}, "run_times": {"this_property": ["Our DFT code, r²SCAN single point with Bader charges (44 atoms, 168 k-points, spin-polarised): 3.5 min on 16 vCPUs (AMD EPYC)."]}}